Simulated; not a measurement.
{"what": "The passage of one Nb atom through monolayer 1H-MoS₂ with a 21.8° tilt boundary of pentagons and heptagons, with Mo–Mo bonds.", "series": ["Metals through monolayer 1H-MoS₂ with a 21.8° tilt boundary of pentagons and heptagons, with Mo–Mo bonds (the metal changes)", "Nb through openings in monolayer 1H-MoS₂ (the opening changes)"], "method": "Plane-wave PAW DFT in our DFT code, with a smooth cutoff about 450 eV, Gaussian smearing of 0.01 eV, a dipole correction and a search for lower electronic states at each minimum and top. Structures, and every value that names no other method, are from r²SCAN+rVV10 on Γ alone, at its own lattice constant. The values of HSE06+rVV10, rev-vdW-DF2, RPBE are single points at those structures, and not their own minima or saddles. HSE06's rVV10 has our DFT code's own fitted damping. RPBE has no dispersion. Each value under energies includes the change that r²SCAN+rVV10 gave on a Γ-centred 3×3 k-mesh. The periodic cell is neutral, with one guest, and the sheet free-standing, with no substrate, metal film or field. Energies are static, with no zero-point or thermal terms, and with collinear spin and no spin–orbit coupling.", "search": "The learned potential PET-MAD-S 1.6 proposed the structures: it dropped the atom on up to ten spots of each face (or of one, where they're alike) and put it at 16 random places in the sheet, all within 2.6 Å of the defect's middle, and relaxed 8 ways through, of which 1 had its minima relaxed in DFT. The minima and tops given here were then relaxed in r²SCAN+rVV10, with every atom free and the cell fixed, the tops by a climbing elastic band. The atom was also dropped into the widest channel in r²SCAN+rVV10 itself. The path is the lowest over all those hops, which may be joined through copies by symmetry. Hops that looked far lower than the highest weren't climbed. No path was tried on which the atom stays behind in place of one of the sheet's, so a lower route may exist.", "lab_check": "The barriers are unchecked, as we found no measured one for a metal's passage through a known opening. Against related measurements, mostly on supported sheets or bulk crystals, r²SCAN+rVV10 missed two of our marks. Taking a top under the free atom's energy plus 0.3 eV as passable, it gave 4 of 5 reported outcomes (3 of them inferred with DFT's help), but not the only one that was blocked, Au at bilayer silica. For K on graphene it gave a binding 46% (0.46 eV) stronger, and a height just over 7% lower, than those on graphite, against marks of 25% and 7%. It met our marks on 6 bond lengths in graphene's holes (1.2% off on average; 4 are EXAFS fits of N-doped carbon powders) and on adatoms' sites and magnetism (5 of 6 right, but not Co's site).", "known_errors": "The search can miss a lower path or minimum. A second one, with other random starts and twice the effort, moved 5 of 58 random cases' barriers by over 0.1 eV: one down by 0.4 eV (53%), and four up by 8 to 14%. Another learned potential led DFT to a barrier over 0.1 eV lower in 2 of 27 (by 4 to 5%), and to such a deeper minimum in 1 of 28 (by 7% of its binding). Cells about twice as large moved 10 barriers by 0.05 eV on average (1.5% of their mean, but 45% of the smallest), and their binding energies by up to 7%, though the cases that depend most on the k-mesh weren't among them. In 4 cases VASP, on the same structures, differed by up to 0.02 eV in the barrier (at most 8%) and up to 0.13 eV in the binding energy (29% of that one).", "definitions": "A minimum counts if the guest has pulled none of the sheet's atoms from its place and lies within 3.4 Å of the defect's axis, or else only where no other was found. A landing is the lowest such one that an atom dropped from that side relaxed into, which can lie within the sheet, or at which the proposed paths stopped at over 2.1 Å from the middle on that side, if the way from there has the same top. A barrier is the path's top over that landing, so it leaves out the energy to get away again afterwards. The binding energy is the free atom's and the empty sheet's, less that of the deepest minimum that counts, which needn't lie on the path. A height is over the sheet's middle plane, as that lies about the atom. The solid metal is bcc Nb.", "empty_sheet": {"cell": "Mo40S80", "unstrained_lattice_constant_A": 3.172, "faces_are_alike": true, "widest_straight_channel_radius_to_the_nuclei_A": 2.07, "cell_moment_muB": {"r²SCAN+rVV10": 0.0, "HSE06+rVV10": 0.0, "rev-vdW-DF2": 0.0, "RPBE": 0.0}, "highest_filled_and_lowest_empty_level_from_the_upper_vacuum_eV": {"r²SCAN+rVV10": [-5.43, -5.31], "HSE06+rVV10": [-5.77, -5.17]}, "about": "The cell holds two opposed boundaries, 10.5 Å apart, and its sides were relaxed before the guest came. The second has the other element's like bonds, and the levels can be its."}, "free_atom_moment_muB": {"r²SCAN+rVV10": 5.0, "HSE06+rVV10": 5.0, "rev-vdW-DF2": 5.0, "RPBE": 5.0}, "outcome": "In r²SCAN+rVV10 the opening holds the atom 3.9 eV more tightly than the perfect sheet does, so getting away costs more than passing.", "energies": {"barrier_from_above_eV": {"r²SCAN+rVV10": 1.14, "HSE06+rVV10": 1.01, "rev-vdW-DF2": 1.07, "RPBE": 1.23}, "binding_energy_eV": {"r²SCAN+rVV10": 6.51, "HSE06+rVV10": 7.01, "rev-vdW-DF2": 6.93, "RPBE": 5.82}, "top_over_the_free_atom_eV": {"r²SCAN+rVV10": -5.37, "HSE06+rVV10": -5.99, "rev-vdW-DF2": -5.86, "RPBE": -4.58}, "deepest_minimum_over_the_solid_metal_eV": {"r²SCAN+rVV10": 0.25}, "top_over_the_solid_metal_eV": {"r²SCAN+rVV10": 1.39}, "deepest_minimum_over_an_adatom_on_the_perfect_sheet_eV": {"r²SCAN+rVV10": -3.85, "HSE06+rVV10": -4.32, "rev-vdW-DF2": -3.96, "RPBE": -3.66}, "top_over_an_adatom_on_the_perfect_sheet_eV": {"r²SCAN+rVV10": -2.71, "HSE06+rVV10": -3.3, "rev-vdW-DF2": -2.89, "RPBE": -2.42}}, "agreement": {"barrier_from_above": "The 4 functionals span 0.22 eV (19% of r²SCAN+rVV10's value), and agree on the sign.", "binding_energy": "The 4 functionals span 1.19 eV (18% of r²SCAN+rVV10's value), and agree on the sign.", "top_over_the_free_atom": "The 4 functionals span 1.41 eV (26% of r²SCAN+rVV10's value), and agree on the sign."}, "rates": {"about": "log₁₀ of the passages a second of an atom at the upper landing, by Arrhenius's law with an assumed, and not calculated, attempt frequency of 10¹³ per second. It leaves out getting away on the far side, and the atom's leaving by easier ways.", "at_100_C": {"r²SCAN+rVV10": -2.4, "HSE06+rVV10": -0.6, "rev-vdW-DF2": -1.5, "RPBE": -3.6, "spread_in_decades": 3.0}, "at_400_C": {"r²SCAN+rVV10": 4.5, "HSE06+rVV10": 5.4, "rev-vdW-DF2": 5.0, "RPBE": 3.8, "spread_in_decades": 1.6}}, "landing_from_above": {"height_A": 1.68, "nearest_neighbours_A": {"S": [2.38, 2.52, 2.52], "Mo": [2.49, 2.49, 3.14, 3.14]}, "guest_hirshfeld_moment_muB": 0.0, "guest_bader_charge_e": 1.13, "largest_move_of_a_sheet_atom_A": 0.29, "cell_moment_muB": {"r²SCAN+rVV10": 1.0, "HSE06+rVV10": 1.0, "rev-vdW-DF2": 1.0, "RPBE": 1.0}, "highest_filled_and_lowest_empty_level_from_the_upper_vacuum_eV": {"r²SCAN+rVV10": [-5.36, -5.07], "HSE06+rVV10": [-5.69, -4.93]}}, "top_of_the_path": {"height_A": 0.4, "nearest_neighbours_A": {"Mo": [2.42, 2.42, 2.65, 2.65], "S": [2.5, 2.57, 2.57, 2.59]}, "guest_hirshfeld_moment_muB": 0.0, "guest_bader_charge_e": 1.2, "largest_move_of_a_sheet_atom_A": 0.36, "cell_moment_muB": {"r²SCAN+rVV10": 1.0, "HSE06+rVV10": 1.0, "rev-vdW-DF2": 1.0, "RPBE": 1.0}, "highest_filled_and_lowest_empty_level_from_the_upper_vacuum_eV": {"r²SCAN+rVV10": [-5.52, -5.33], "HSE06+rVV10": [-5.85, -5.24]}, "energy_of_bending_the_sheet_alone_eV": 2.4}, "path": {"about": "From above to below, in r²SCAN+rVV10, without the finer mesh. Energies count from the landing from above, and the images' include the smearing's entropy.", "steps": [{"minimum_eV": 0.0, "height_A": 1.68, "nearest_neighbours_A": {"S": [2.38, 2.52, 2.52], "Mo": [2.49, 2.49, 3.14, 3.14]}}, {"hop": "climbed", "top_eV": 1.14, "images_height_A": [1.68, 1.34, 1.03, 0.4, -0.0], "images_eV": [0.0, 0.68, 0.54, 1.14, 0.2], "images_cell_moment_muB": [1.0, 1.0, 1.0, 1.0, 1.0], "its_dips_relaxed": [{"minimum_eV": 0.35, "height_A": 1.05, "nearest_neighbours_A": {"S": [2.31, 2.46, 2.54], "Mo": [2.54, 2.71, 2.8, 2.81]}}]}, {"minimum_eV": 0.2, "height_A": -0.0, "nearest_neighbours_A": {"S": [2.5, 2.5, 2.61, 2.61, 2.61, 2.61], "Mo": [2.56, 2.56, 2.61, 2.61]}}, {"hop": "a copy of another by symmetry", "top_eV": 1.14, "images_height_A": [0.0, -0.4, -1.03, -1.34, -1.68], "images_eV": [0.2, 1.14, 0.54, 0.68, 0.0], "images_cell_moment_muB": [1.0, 1.0, 1.0, 1.0, 1.0], "its_dips_relaxed": [{"minimum_eV": 0.35, "height_A": -1.05, "nearest_neighbours_A": {"S": [2.31, 2.46, 2.54], "Mo": [2.54, 2.71, 2.8, 2.81]}}]}, {"minimum_eV": 0.0, "height_A": -1.68, "nearest_neighbours_A": {"S": [2.38, 2.52, 2.52], "Mo": [2.49, 2.49, 3.14, 3.14]}}], "crosses_this_far_from_the_axis_A": 0.0}, "structures": {"about": "Cartesian positions in Å, from r²SCAN+rVV10, of the guest and of 24 of the sheet's atoms about its way.", "cell": [[16.932, 0.0, 0.0], [0.0, 20.971, 0.0], [0.0, 0.0, 17.0]], "empty": ["Mo 1.95 1.17 0.00", "S 0.56 2.29 1.57", "S 0.56 2.29 -1.57", "S -2.35 -3.32 1.53", "S -2.35 -3.32 -1.53", "S -4.81 -1.44 -1.61", "Mo -1.20 -1.83 0.00", "S -4.81 1.44 -1.61", "Mo -1.20 1.83 0.00", "S -2.35 3.32 1.53", "S -2.35 3.32 -1.53", "Mo -3.78 0.00 0.00", "S -1.87 0.00 1.51", "S -1.87 0.00 -1.51", "Mo 1.17 4.10 0.00", "S 3.65 1.44 1.61", "S 3.65 1.44 -1.61", "Mo 1.17 -4.10 0.00", "Mo 1.95 -1.17 0.00", "S 0.56 -2.29 1.58", "S 0.56 -2.29 -1.57", "S 3.65 -1.44 1.61", "S 3.65 -1.44 -1.61", "Mo 4.69 0.00 0.00"], "landing_from_above": ["Nb 0.58 0.00 1.76", "Mo 1.81 1.31 0.03", "S 0.50 2.52 1.74", "S 0.50 2.41 -1.55", "S -2.40 -3.44 1.61", "S -2.36 -3.36 -1.50", "S -4.76 -1.42 -1.55", "Mo -1.20 -1.99 0.11", "S -4.76 1.42 -1.55", "Mo -1.20 1.99 0.11", "S -2.40 3.44 1.61", "S -2.36 3.36 -1.50", "Mo -3.74 0.00 0.07", "S -1.80 0.00 1.65", "S -1.74 0.00 -1.32", "Mo 1.18 4.17 0.02", "S 3.58 1.48 1.63", "S 3.60 1.43 -1.58", "Mo 1.18 -4.17 0.02", "Mo 1.81 -1.31 0.03", "S 0.50 -2.52 1.74", "S 0.50 -2.42 -1.55", "S 3.58 -1.48 1.63", "S 3.60 -1.43 -1.58", "Mo 4.60 0.00 0.04"], "top_of_the_path": ["Nb 0.14 0.00 0.46", "Mo 2.11 1.31 -0.04", "S 0.50 2.26 1.62", "S 0.47 2.37 -1.47", "S -2.49 -3.49 1.64", "S -2.44 -3.47 -1.57", "S -4.78 -1.45 -1.63", "Mo -1.44 -2.09 0.07", "S -4.78 1.45 -1.63", "Mo -1.44 2.09 0.07", "S -2.49 3.49 1.64", "S -2.44 3.47 -1.57", "Mo -3.82 0.00 0.02", "S -2.05 0.00 1.67", "S -1.73 0.00 -1.34", "Mo 1.15 4.12 0.03", "S 3.79 1.46 1.59", "S 3.74 1.46 -1.70", "Mo 1.15 -4.12 0.03", "Mo 2.11 -1.31 -0.04", "S 0.50 -2.26 1.62", "S 0.47 -2.37 -1.47", "S 3.79 -1.46 1.59", "S 3.74 -1.46 -1.70", "Mo 4.75 0.00 -0.07"]}, "run_times": ["relaxation with r²SCAN+rVV10 in our DFT code (3 atoms): 6 s on 8 vCPUs (AMD EPYC).", "starting structures, relaxed by the learned potential PET-MAD-S 1.6 (120 atoms): 82 s on 4 vCPUs (AMD EPYC).", "relaxation with r²SCAN+rVV10 in our DFT code (120 atoms): 46 s on 16 vCPUs (AMD EPYC).", "r²SCAN+rVV10 relaxations in our DFT code, with searches for lower electronic states, 8 runs (120 to 121 atoms): 256 to 1,780 s each on 16 vCPUs (AMD EPYC, Intel Xeon).", "a search for resting places and paths, by the learned potential PET-MAD-S 1.6 (121 atoms): 1,577 s on 8 vCPUs (AMD EPYC).", "r²SCAN+rVV10 climbing elastic band in our DFT code, with a search for lower electronic states at its top (121 atoms): 4,775 s on 16 vCPUs (Intel Xeon).", "single points in our DFT code, with searches for lower electronic states, by r²SCAN+rVV10, rev-vdW-DF2, RPBE, 4 runs (1 to 121 atoms): 61 to 2,401 s each on 16 vCPUs (AMD EPYC, Intel Xeon).", "HSE06+rVV10 single point in our DFT code, started from r²SCAN+rVV10's, with searches for lower electronic states, 2 runs (121 atoms): 114 to 136 s each on one H100.", "single points in our DFT code, with searches for lower electronic states, by r²SCAN+rVV10 (120 atoms): 1,448 s on 16 vCPUs (Intel Xeon).", "HSE06+rVV10 single point in our DFT code, started from r²SCAN+rVV10's, with searches for lower electronic states, 2 runs (1 to 120 atoms): 25 to 126 s each on one H200.", "r²SCAN+rVV10 relaxation of the solid metal in our DFT code (1 atoms): 9 s on 8 vCPUs (AMD EPYC)."]}